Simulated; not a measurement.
{"formula": "LaPt4Ge12", "space_group": "Im-3", "property": "Bader charges", "method": {"name": "r²SCAN, with Bader's analysis of the density", "program": "our DFT code", "known_error": "In our tests on over 100 crystals, our DFT code's and VASP's mean charges of an element differed by 0.01 e in the median, and by about 0.3 e at most, in perchlorates, where our DFT code's match a calculation with all the electrons."}, "notes": ["A Bader charge is not an oxidation state: in a salt it's usually smaller, and in an alloy it also counts how the atoms share the space.", "Our own script averages the atoms' charges, and gives any maximum of the density on a bond between two like atoms of a non-metal or metalloid to those atoms.", "Electrons between the atoms, as in an electride, count as an atom's unless the density has a maximum there.", "The values leave out spin–orbit coupling."], "values": {"mean_charges_e": {"La": 1.64, "Pt": -1.0, "Ge": 0.2}, "mean_basin_volumes_Å3": {"La": 22.4, "Pt": 22.1, "Ge": 17.8}}, "structure": {"cell": {"a": 8.659}, "sites": [["La", "2a", 0, 0, 0], ["Pt", "8c", 0.25, 0.25, 0.25], ["Ge", "24g", 0, 0.1508, 0.3554]], "relaxed_in": "r²SCAN", "starting_structure": "a calculated one from the Materials Project"}, "ground_state": {"method": "r²SCAN", "program": "our DFT code", "energy_above_hull_meV_per_atom": 10, "magnetic_order": "none"}, "run_times": {"this_property": ["Our DFT code, r²SCAN single point with Bader charges (17 atoms, 256 k-points): 38 s on 4 vCPUs (AMD EPYC)."]}}